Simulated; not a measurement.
{"formula": "TiPd8Ge2", "space_group": "C2/m", "property": "electric field gradients and quadrupole couplings", "method": {"name": "r²SCAN", "program": "our DFT code", "known_error": "In our tests on 74 crystals, 83 quadrupole couplings of various elements lay typically 10% from the measured ones, and within 25% four times in five, though small ones can be far off."}, "notes": ["The gradients are for atoms at rest. Vzz is the tensor's principal value of largest size. A coupling is the size of eQVzz/h, for the isotope's tabulated quadrupole moment Q (Stone, IAEA, INDC(NDS)-0833, 2021). A site's number counts its element's sites in the structure's order."], "caution": "Some of these results are doubtful; see the notes after them.", "structure": {"cell": {"a": 14.081, "b": 4.057, "c": 6.397, "beta": 115.03}, "sites": [["Ti", "2a", 0, 0, 0], ["Pd", "4i", 0.1028, 0, 0.4593], ["Pd", "4i", 0.1738, 0, 0.9376], ["Pd", "4i", 0.3349, 0, 0.7563], ["Pd", "4i", 0.4677, 0, 0.2462], ["Ge", "4i", 0.3094, 0, 0.33]], "relaxed_in": "r²SCAN", "starting_structure": "a calculated one from the Alexandria database"}, "values": {"sites": {"Ti": {"Vzz_1e21_V_per_m2": -2.42, "asymmetry": 0.06, "Vzz_axis": "at 36° to its shortest bond (to Pd)", "isotope": "49Ti", "quadrupole_coupling_size_MHz": 14.4, "highest_NQR_line_MHz": 3.09}, "Pd1": {"Vzz_1e21_V_per_m2": 4.13, "asymmetry": 0.2, "isotope": "105Pd", "quadrupole_coupling_size_MHz": 65.9, "highest_NQR_line_MHz": 19.6}, "Pd2": {"Vzz_1e21_V_per_m2": 3.83, "asymmetry": 0.76, "isotope": "105Pd", "quadrupole_coupling_size_MHz": 61.1, "highest_NQR_line_MHz": 16.8}, "Pd3": {"Vzz_1e21_V_per_m2": -5.42, "asymmetry": 0.49, "isotope": "105Pd", "quadrupole_coupling_size_MHz": 86.5, "highest_NQR_line_MHz": 24.9}, "Pd4": {"Vzz_1e21_V_per_m2": -4.82, "asymmetry": 0.95, "isotope": "105Pd", "quadrupole_coupling_size_MHz": 76.9, "highest_NQR_line_MHz": 20.5}, "Ge": {"Vzz_1e21_V_per_m2": 5.93, "asymmetry": 0.51, "isotope": "73Ge", "quadrupole_coupling_size_MHz": 28.1, "highest_NQR_line_MHz": 4.59}}}, "ground_state": {"method": "r²SCAN", "program": "our DFT code", "energy_above_hull_meV_per_atom": 52, "magnetic_order": "none"}, "notes_on_the_results": {"notes": ["The gradient at Pd1, Pd2, Pd3 and Pd4 is what is left of large parts that cancel. In our repeats of gradients over 0.3 × 10²¹ V/m² that passed our other checks, our DFT code's and VASP's sizes differed by over a quarter at 3 of 36 sites of Pd and 12 of 55 of Pt.", "At Pd1, Pd2, Pd3, Pd4 and Ge, a coarser mesh of k-points may change the gradient by up to a quarter, or by 0.04 × 10²¹ V/m² where it is small.", "Where the asymmetry is near 1, Vzz's sign and axis say little."]}, "run_times": {"this_property": ["Our DFT code, r²SCAN single point with electric field gradients, 2 runs (11 atoms): 13 s (512 k-points) and 21 s (1,250 k-points) on 16 vCPUs (AMD EPYC)."]}}